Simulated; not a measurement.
{"step": "Al(EtCp)Cl* → AlCl* + (EtCp)*", "abbreviations": {"EtCp": "ethylcyclopentadienyl, C7H9"}, "face": "RuAl(110)", "about": "Part of a network of reactions for the thermal atomic layer deposition of RuAl on itself. The slab was cut from the crystal at rev-vdW-DF2's lattice (a = 2.993 Å), and is 6.3 Å thick, with its lowest 50% of atoms held and Al and Ru outermost. In rev-vdW-DF2 its surface energy is 42% above that of the lowest face that was tried, (100), at chemical potentials midway between those of the film's equilibria with its two neighbouring solids. In rev-vdW-DF2's tests of this slab with Cl, CO and an adatom, a finer k-mesh than the energies' moved an energy of adsorption by up to 0.007 eV (0.4%), a wider cell (where the site was the same) by 0.01 eV (0.6%), and more held layers by 0.05 eV (2.7%), where the percentages are of those energies' mean size. The clean slab has no moment in rev-vdW-DF2, but r²SCAN+rVV10 has a magnetic state that is 1 meV an atom lower, which isn't used.", "method": "Plane-wave PAW DFT in our DFT code. rev-vdW-DF2 made the structures and vibrations, from starts that learned potentials proposed, and r²SCAN+rVV10, optB88-vdW and RPBE are single points on those structures. optB88-vdW is close kin to rev-vdW-DF2, so their agreement shows little, and RPBE has no dispersion, so it binds large fragments too weakly. A star marks what is adsorbed. Each fragment is alone in its cell on a clean face, where a film that grows is crowded and rough. Energies are electronic, with no zero-point energy unless they say so. The slab is Al32Ru32, with its lowest 32 atoms held, in a cell of 1.01 nm² by 25 Å, with a dipole correction. Its k-mesh is 2×2 shifted for structures and 3×3 for energies, which are extrapolated from a Gaussian smearing of 0.2 eV. Each energy had a search for lower electronic states. rev-vdW-DF2's also tested for a magnet, and the other methods have spin only where it found one. Wavenumbers are with the slab held still, so by the reduced mass the stretch of a bond to one of its atoms is too low, by up to about half where that atom is much the lighter. Reactants and products are each at their lowest found, and apart, from runs that aren't among those timed here. Atoms count as bonded within 1.22 times the sum of their covalent radii plus 0.1 Å, and hollows of different stacking aren't told apart.", "search": "The learned potential PET-MAD began 32 scans, and refined the lowest, which it also tried at 24 other places. Another learned potential climbed from 32 copies of the lowest tops. DFT tried 3 of the lowest paths, and a lower one may exist. Moves between sites and conformers are taken to be faster than the step. One calculator jumped between all these structures, which is the likely cause of any warning on its trajectory's energy.", "known_errors": ["Against 15 barriers of small molecules on Ru, Rh, Ir and NiAl, derived from measurements (three are those of functionals that match molecular beams, one of them RPBE), the mean absolute error was 0.41 eV (46% of the mean size) in rev-vdW-DF2, 0.50 (55%) in r²SCAN+rVV10, 0.35 (39%) in optB88-vdW and 0.16 (18%) in RPBE. On average rev-vdW-DF2 put the 7 from the gas 0.56 eV (77%) too low, the 5 splittings on the surface 0.29 eV (31%) too low and the 3 recombinations 0.28 eV (22%) too high. In rev-vdW-DF2, 29 differences between them of over 0.2 eV (0.87 on average) were 58% off, and 86% had the right sign. So rev-vdW-DF2 missed our pass mark (0.2 eV and 25%, with differences under 50% off and 85% right in sign). RPBE met it. Trends between faces are barely tested. No measured case had a halogen, a precursor or a large ligand, or was on Mo or a silicide.", "In all 26 whole reactions that were checked against tabulated enthalpies (of metal halides, carbonyls and RuO₄), all four methods put the way from the gaseous precursor to the film too far uphill, by a mean 1.6 to 1.9 eV a molecule (47% to 57% of the mean size). Their spread doesn't show this error, and how it's shared among the steps is unknown.", "A random 162 steps were searched again on PET-MAD alone, about three times as hard and from another seed. In rev-vdW-DF2 its top was over 0.1 eV lower (about 14% of a typical barrier) in 24, and that much higher in 11. Only 10 of the lower ones were converged saddles that lead to the products, and those were at most 0.5 eV lower.", "As a test of the program alone, VASP made r²SCAN+rVV10 single points on the same structures for 1099 steps of smaller fragments without spin. Its barriers differed from our DFT code's by a mean 0.004 eV (0.6% of their mean size), and by at most 0.03."], "outcome": "The top is a saddle that was converged on DFT's forces, with a negative curvature along its mode. DFT relaxations from its two sides gave the structures before and after it. Those could stop at 0.05 eV/Å, so either may be a shelf and no true minimum.", "top_above_the_reactants_eV": {"rev-vdW-DF2": 0.11, "r²SCAN+rVV10": 0.11, "optB88-vdW": 0.11, "RPBE": 0.09, "range": "0.02 eV, 19% of their mean size (0.00 eV without RPBE)"}, "reaction_energy_eV": {"rev-vdW-DF2": -0.29, "r²SCAN+rVV10": -0.43, "optB88-vdW": -0.24, "RPBE": -0.47, "range": "0.23 eV, 64% of their mean size (0.19 eV without RPBE)", "signs": "agree"}, "rates": {"about": "By transition-state theory, at kT/h over the highest in free energy of the top and the two sides, with no tunnelling, diffusion or count of equivalent paths. Where two fragments meet, a constant is per site, and is to be multiplied by both coverages. The adsorbate's atoms vibrate harmonically on a rigid slab, with imaginary modes and those under 50 cm⁻¹ raised to that, which understates the entropy of what is loosely bound.", "°C": [200, 300, 400], "forward": {"rev-vdW-DF2_zero_point_change_to_the_top_eV": -0.01, "rev-vdW-DF2_prefactor_over_the_top_at_300_°C_per_s": "5.9e+12", "log10_rate_constant_per_s": {"rev-vdW-DF2": [11.7, 11.9, 12.1], "r²SCAN+rVV10": [11.7, 11.9, 12.0], "optB88-vdW": [11.7, 11.9, 12.0], "RPBE": [11.9, 12.1, 12.2], "range": [0.2, 0.2, 0.2], "range_without_RPBE": [0.0, 0.0, 0.1]}}, "backward": {"rev-vdW-DF2_zero_point_change_to_the_top_eV": -0.03, "rev-vdW-DF2_prefactor_over_the_top_at_300_°C_per_s": "2.9e+12", "log10_rate_constant_per_s": {"rev-vdW-DF2": [8.5, 9.2, 9.7], "r²SCAN+rVV10": [7.0, 8.0, 8.7], "optB88-vdW": [9.0, 9.6, 10.1], "RPBE": [6.8, 7.8, 8.5], "range": [2.2, 1.8, 1.6], "range_without_RPBE": [2.0, 1.6, 1.4]}}}, "in_rev-vdW-DF2": {"apart": {"Al(EtCp)Cl*": "Al to 2 Al and 2 Ru; C to 1 Ru (×4); C to 1 Al", "AlCl*": "Al to 2 Al and 2 Ru", "(EtCp)*": "C to 1 Ru (×3); C to 1 Al and 1 Ru (×2)"}, "along_the_path": {"before": {"eV_against_the_top_on_the_structures_mesh": -0.09, "parting_Al1–C16_Å": 2.17, "bonded": "Al to 2 Al and 2 Ru; C to 1 Ru (×4); C to 1 Al"}, "top": {"eV_against_the_top_on_the_structures_mesh": 0.0, "parting_Al1–C16_Å": 2.68, "bonded": "Al to 2 Al and 2 Ru; C to 1 Ru (×4); C to 1 Al"}, "after": {"eV_against_the_top_on_the_structures_mesh": -0.58, "parting_Al1–C16_Å": 3.46, "bonded": "Al to 2 Al and 2 Ru; C to 1 Ru (×2); C to 1 Al and 1 Ru (×3)"}}, "at_the_top": {"bonds_to_the_slab_Å": {"Al1–Ru(s)": [2.45, 2.46], "Al1–Al(s)": [2.68, 2.85], "C9–Ru(s)": [2.29], "C10–Ru(s)": [2.26], "C12–Ru(s)": [2.25], "C14–Ru(s)": [2.27], "C16–Al(s)": [2.28]}, "own_bonds_Å": {"C2–C6": 1.52, "C6–C9": 1.52, "C9–C10": 1.44, "C10–C12": 1.49, "C12–C14": 1.43, "C9–C16": 1.5, "C14–C16": 1.49, "Al1–Cl18": 2.14}, "bader_charge_e": 0.11, "bader_charges_e": {"Al1": 1.74, "C2": 0.03, "C6": 0.06, "C9": -0.1, "C10": -0.17, "C12": -0.16, "C14": -0.13, "C16": -0.47, "Cl18": -0.82}, "work_function_eV": {"clean": 4.91, "with_it": 4.66}, "d_band_centre_of_the_bonded_atoms_when_clean_eV": -0.83, "largest_move_of_a_slab_atom_Å": 0.14, "wavenumbers_cm-1": "120i 48 72 83 106 128 140 186 191 194 217 232 290 309 329 409 500 524 548 616 721 732 753 767 796 857 912 944 947 966 994 1034 1037 1095 1175 1205 1235 1269 1304 1315 1329 1357 1377 1418 1422 2645 2875 2899 2942 2976 3024 3061 3073 3093", "structure_Å": "Al1 0.00 0.00 1.83; C2 1.19 -5.40 3.05; H3 0.83 -5.81 2.07; H4 0.52 -5.84 3.81; H5 2.20 -5.80 3.22; C6 1.14 -3.88 3.09; H7 0.12 -3.54 2.83; H8 1.29 -3.56 4.14; C9 2.15 -3.11 2.26; C10 3.53 -3.47 2.12; H11 3.93 -4.40 2.52; C12 4.36 -2.23 2.12; H13 5.36 -2.23 2.56; C14 3.48 -1.11 2.21; H15 3.76 -0.17 2.67; C16 2.08 -1.62 2.31; H17 1.50 -1.22 3.16; Cl18 -0.45 0.35 3.90; Al(s) 1.67 -1.18 0.11; Al(s) -1.77 1.24 -0.03; Ru(s) 0.85 1.34 -0.03; Ru(s) -0.99 -1.26 -0.03; Ru(s) 2.58 -3.67 0.08; Ru(s) 4.32 -1.24 0.11"}}, "doubts": ["Some of these results are doubtful; see the notes after them."], "notes_on_the_results": {"doubts": ["Al(EtCp)Cl* has a ring that lies on the slab, and holds its Al by only one carbon, so it's well on the way to splitting."]}, "run_times": ["a search for a fragment's poses with the learned potential PET-MAD (82 atoms): 1,144 s on 16 vCPUs (Intel Xeon).", "a search for a step's saddles with the learned potential PET-MAD (82 atoms): 793 s on 16 vCPUs (AMD EPYC).", "rev-vdW-DF2 search for a saddle and its ends in our DFT code, with the learned potential PET-MAD choosing the steps (82 atoms): 522 s on 16 vCPUs (AMD EPYC).", "rev-vdW-DF2 relaxation of a slab in our DFT code (64 atoms): 22 s on 16 vCPUs (AMD EPYC).", "rev-vdW-DF2 single point on a slab in our DFT code, with a search for lower electronic states, 3 runs (64 to 82 atoms): 15 to 615 s each on 16 vCPUs (AMD EPYC, Intel Xeon).", "r²SCAN+rVV10 single point on a slab in our DFT code, with a search for lower electronic states, 2 runs (64 to 82 atoms): 143 to 202 s each on 16 vCPUs (AMD EPYC, Intel Xeon).", "optB88-vdW single point on a slab in our DFT code, with a search for lower electronic states, 2 runs (64 to 82 atoms): 29 to 57 s each on 16 vCPUs (AMD EPYC, Intel Xeon).", "RPBE single point on a slab in our DFT code, with a search for lower electronic states, 2 runs (64 to 82 atoms): 24 to 28 s each on 16 vCPUs (AMD EPYC).", "searches for saddles and their ends with a learned potential, and not DFT (82 atoms): 8 s on one shared H100.", "rev-vdW-DF2 force constants of an adsorbate by finite differences in our DFT code, 3 runs (82 atoms): 409 to 1,145 s each on 16 vCPUs (AMD EPYC, Intel Xeon)."]}